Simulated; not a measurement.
{"formula": "Ba2FeRuO6", "space_group": "Fm-3m", "property": "band gap", "method": {"name": "HSE06, without phonons or spin–orbit coupling", "program": "dft", "known_error": "In our tests on 44 magnetic insulators of 3d metals, HSE06 missed the measured gap, mostly an edge of absorption, by 0.7 eV on average, and was usually too wide."}, "notes": ["Whether the gap is direct is judged in the zone of the magnetic cell, which is twice as large as the crystal's primitive cell and folds its bands.", "An atomic sphere holds only a third to three quarters of a 4d or 5d ion's spin.", "The remaining notes are on the crystal's structure and ground state.", "r²SCAN+U can choose the wrong magnetic order, or give one to a crystal that really has none."], "caution": "Some of these results are doubtful; see the notes after them.", "values": {"band_gap_eV": 2.31, "gap_type": "direct", "least_direct_gap_eV": 2.31, "sizes_of_the_largest_moments_within_atomic_spheres_μB": {"Fe": 4.0, "Ru": 1.61, "O": 0.2}}, "structure": {"cell": {"a": 8.026}, "sites": [["Ba", "8c", 0.25, 0.25, 0.25], ["Fe", "4a", 0, 0, 0], ["Ru", "4b", 0.5, 0.5, 0.5], ["O", "24e", 0.2544, 0, 0]], "relaxed_in": "r²SCAN+U (U = 2.5 eV on Fe)", "starting_structure": "a calculated one from the Alexandria database"}, "ground_state": {"method": "r²SCAN+U", "program": "dft", "energy_above_hull_meV_per_atom": 0, "band_gap_eV": 1.1, "magnetic_order": "antiferromagnetic"}, "notes_on_the_results": {"notes": ["HSE06 can hold up moments and open a false gap in a compound of a 4d or 5d metal that is really a metal, as many ruthenates and molybdates are.", "The remaining notes are on the crystal's structure and ground state.", "In its magnetic order, a distortion shifts atoms by up to 0.05 Å, which is averaged out in the structure that is given.", "The ground state leaves out spin–orbit coupling, which is strong on Ru, and can change or remove the moments, and with them the order and any gap."]}, "run_times": {"this_property": ["HSE06 single point with band energies (20 atoms, 32 k-points, bands at 1 k-point, spin-polarised): 59 s on 16 vCPUs (AMD EPYC)."]}}